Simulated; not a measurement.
{"formula": "CeRu4Sb12", "space_group": "Im-3", "property": "relaxed structure and ground state", "method": {"name": "r²SCAN", "program": "dft", "spin_orbit_shift_from": {"band gap": "r²SCAN+SOC", "formation energy": "r²SCAN+SOC"}, "in_general": "The crystal is relaxed with density functional theory in a plane-wave PAW code, using r²SCAN, a meta-GGA functional, with spin. DFT starts from a learned potential's guess (PET-MAD or PET-OMat) where that lies near the starting structure, and from the starting structure too where the guess goes far. A few collinear magnetic orders are tried wherever a moment survives, and the relaxation keeps the starting symmetry unless such an order lowers it. All this is at 0 K, for perfectly ordered crystals, without zero-point energy, spin–orbit coupling, a Hubbard U or long-range dispersion forces."}, "notes": ["r²SCAN leaves the 4f electron of trivalent Ce at the Fermi level, which can make an insulator a metal. A partly filled 4f shell has several states in r²SCAN, and a calculation can end in one that is up to 0.1 eV per atom above the lowest."], "values": {"volume_Å3_per_atom": 23.87, "density_g_per_cm3": 8.21, "formation_energy_eV_per_atom": -0.395, "cohesive_energy_eV_per_atom": 3.91, "band_gap_eV": 0.0, "formation_energy_with_spin_orbit_eV_per_atom": -0.391, "band_gap_with_spin_orbit_eV": 0.0, "magnetic_order": "antiferromagnetic", "net_spin_moment_μB_per_formula_unit": 0.0, "largest_atomic_spin_moment_μB": 1.05}, "structure": {"cell": {"a": 9.327}, "sites": [["Ce", "2a", 0, 0, 0], ["Ru", "8c", 0.25, 0.25, 0.25], ["Sb", "24g", 0, 0.1579, 0.3409]], "relaxed_in": "r²SCAN", "starting_structure": "a calculated one from the Materials Project", "before_relaxation": {"space_group": "Im-3", "cell": {"a": 9.377}, "sites": [["Ce", "2a", 0, 0, 0], ["Ru", "8c", 0.25, 0.25, 0.25], ["Sb", "24g", 0, 0.158, 0.3383]]}}, "notes_on_the_results": {"notes": ["Relaxed CeRu₄Sb₁₂: space group Im-3, 17 atoms in the primitive cell, 23.87 Å³ per atom, 8.21 g/cm³", "Neighbours: Ce has 12 Sb at 3.50 Å [distorted icosahedron]. Ru has 6 Sb at 2.63 Å [octahedron, angles 84 to 96°]. Sb has 2 Ru at 2.63 Å (125° apart), 2 Sb at 2.95 and 2.97 Å and 1 Ce at 3.50 Å.", "Formation energy: −0.395 eV per atom, from fcc Ce (space group Fm-3m), hcp Ru (space group P6_3/mmc) and rhombohedral Sb (space group R-3m).", "Magnetism: antiferromagnetic, with no net moment. Spins are opposed in all of the Ce–Ce pairs at 8.08 Å and in none at 9.33 Å. The spins form alternating (100) layers, 4.7 Å apart. The moments within atomic spheres, whose radii are about 0.4 of each atom's shortest bond and so grow with it, are Ce ±1.05 μB.", "This is the lowest state found from four collinear starts. On the structure relaxed from parallel spins, rougher runs with fewer k-points give the states these energies in meV per Ce, by the share of Ce–Ce pairs that are opposed: this order (all at 8.08 Å), −15.8; half at 8.08 Å, −5.3; parallel, 0; no moments, +173. With the full k-points, and relaxed only where that promised a gain, this state lies 11.5 meV per Ce below parallel spins. This order promised next to none, so its structure is the one to which the parallel start relaxed.", "Band gap (r²SCAN): none, so it is a metal. The density of states at the Fermi level, averaged over about 0.1 eV, is 0.31 per eV per atom.", "In r²SCAN it is a metal with spin–orbit coupling and without it. The coupling raises the density of states at the Fermi level by 0.02 per eV per atom, to 0.33.", "Spin moments in μB with the coupling (and without it, on the same k-mesh), started from the ground state's own along c: Ce 1.02 (1.04). Orbital moments aren't counted.", "In r²SCAN the coupling raises the formation energy by 0.004 eV per atom, to −0.391."]}, "run_times": {"this_calculation": ["r²SCAN single point, 4 runs (17 atoms): from 35 s (5×5×5 k-mesh, light settings) to 4.6 min (3×3×3 k-mesh, spin-polarised) on 4 vCPUs (Intel Xeon), summing to 10 min.", "r²SCAN single point, 5 runs (spin-polarised): from 44 s (34 atoms, 54 k-points, light settings) to 9.3 min (34 atoms, 64 k-points, light settings) on 16 vCPUs, summing to 19 min.", "r²SCAN relaxation (17 atoms, 5×5×5 k-mesh, spin-polarised, 5 steps): 3.0 min on 16 vCPUs (Intel Xeon).", "r²SCAN single point with band energies (34 atoms, 108 k-points, bands at 32 k-points, spin-polarised): 7.5 min on 16 vCPUs (AMD EPYC).", "r²SCAN single point with density of states (34 atoms, 32 k-points, 256-point k-mesh for the density of states, spin-polarised): 50 s on 16 vCPUs (AMD EPYC).", "r²SCAN+SOC single point with density of states (34 atoms, 32 k-points, 256-point k-mesh for the density of states): 2.2 h on 16 vCPUs (Intel Xeon).", "Together these used 44 vCPU-hours."]}}